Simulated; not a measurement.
{"reaction": "[MoBr4]2 → 2 MoBr4", "what": "Splitting the dimer of molybdenum tetrabromide, in the gas", "about": "Each species is calculated as one uncharged molecule in vacuum, in its lowest form found, whatever its form in a real solid, liquid or vapour. Molecules are chosen to fill series, and some have never been made.", "series": ["Splitting the dimer of MBr4, in the gas", "Splitting the dimer of MoZ4, in the gas"], "method": {"program": "The DFT code, in Gaussian basis sets, with all electrons and scalar relativity (X2C).", "structures": "Shapes, conformers and spins were searched with the learned potential OrbMol-v2. The lowest few of each spin were then relaxed in PBE0-D3(BJ), which also gave the harmonic vibrations. That used x2c-TZVPPall on C and H, and the energies' basis on other atoms.", "energies": "Single points on those structures, each with a search for lower electronic states, in x2c-TZVPPall (quadruple zeta from K on) with added diffuse functions, and with no counterpoise correction. Open shells are unrestricted, and so is a singlet where that lowers it. Each species has the spin that is lowest in ωB97M-V, which is the main method. ωB97M(2) is a double hybrid. Its second-order term can fail badly for a partly filled d shell, above all in the first row.", "thermal_terms": "An ideal gas at 1 bar, of rigid rotors with PBE0-D3(BJ)'s unscaled harmonic vibrations. The entropy of modes under about 100 cm⁻¹ is damped by Grimme's formula. Only one conformer counts, so entropies and free energies of floppy molecules are rough. All the methods share these terms, and the spin–orbit shift.", "charges_and_bond_orders": "Intrinsic charges and spin populations come from the DFT code's own form of intrinsic atomic orbitals, and bond orders are Wiberg–Mayer indices in similar orbitals.", "spin_orbit_coupling": "Its shift is that of self-consistent two-component PBE0, in a triple-zeta basis with spin–orbit core potentials on heavy atoms. A light degenerate radical has its first-order lowering instead, and a free F, Cl or Br atom has its hydride's shift plus that lowering (an atom's from the DFT code's built-in PBE atom)."}, "check_against_measurements": "This reaction counts as unchecked, as the check had too few cases like it. On 20 measured enthalpies of splitting dimers (halides of Li, Na, K, Al, Ga, In, Sn and Fe, and Al2Me6), ωB97M-V is off by a mean of 5 kJ/mol (3.1%), and passes the marks that were set beforehand.", "check_of_the_search": "Of 139 random reactions that were searched again, with 2.5 times the effort and other random starts, 0 of 263 species and 2 of 32 saddles came out over 4 kJ/mol lower. The largest fall in a barrier was 41 kJ/mol (13%). The reaction enthalpies moved by a mean of 0.1 kJ/mol (0.04%). That leaves out 1 whose repeat hadn't ended.", "doubts": ["Some of these results are doubtful; see the notes after them."], "products_less_reactants": {"enthalpy_at_298_K_kJ_per_mol": {"ωB97M-V": 44.6, "PBE0-D3(BJ)": 47.8, "r²SCAN-D4": 29.8, "ωB97M(2)": 56.1}, "agreement": "The 4 values agree on its sign. They span 26 kJ/mol, or 59% of ωB97M-V's.", "its_parts_kJ_per_mol": {"ωB97M-V electronic energy": 48.7, "spin–orbit shift": 0.9, "PBE0-D3(BJ) zero-point energy": -2.7, "heating to 298 K": -2.3}, "PBE0-D3(BJ)_entropy_at_298_K_J_per_mol_K": 171, "ωB97M-V_Gibbs_energy_at_1_bar_kJ_per_mol": {"298 K": -6, "500 K": -43, "700 K": -78}, "D3(BJ)_dispersion's_part_of_PBE0's_value_kJ_per_mol": 35.3}, "ceilings_on_the_rate": {"method": "A rough ceiling, as no path was searched: the equilibrium constant, times the rate at which the two products would rejoin if every collision of hard spheres 5 Å across did so, and at most kT/h. A barrier to rejoining, a change of spin or the need to line up makes the real rate lower, perhaps by powers of ten. It's the forward rate alone, in the high-pressure limit, so a small molecule at a reactor's pressure can be far slower, and a surface far faster. The rates aren't checked against measurements, and an error of 10 kJ/mol changes one 8-fold at 300 °C. The methods share their entropies, whose error can be tenfold too, and isn't in the spread.", "200 °C": {"log10_of_the_rate_per_s": {"ωB97M-V": 13.0, "PBE0-D3(BJ)": 12.9, "r²SCAN-D4": 13.0, "ωB97M(2)": 12.0}, "spread_across_methods_in_powers_of_ten": 1.0, "at the cap that kT/h sets": ["ωB97M-V", "r²SCAN-D4"]}, "300 °C": "In every method it's at the cap that kT/h sets, 10^13.1 per s, so the energies don't limit it.", "400 °C": "In every method it's at the cap that kT/h sets, 10^13.1 per s, so the energies don't limit it."}, "species": [{"species": "[MoBr4]2", "name": "molybdenum tetrabromide dimer", "formula": "Br8Mo2", "spin": "quintet", "⟨S²⟩_in_ωB97M-V": 6.036, "spins_tried": ["singlet", "quintet"], "electronic_energies_of_other_low_spins_over_this_one_kJ_per_mol": {"broken-symmetry singlet (a mixture of spins, with ⟨S²⟩ = 2.04 in ωB97M-V)": {"ωB97M-V": 1.6, "PBE0-D3(BJ)": 2.0, "r²SCAN-D4": 2.5, "ωB97M(2)": 1.7}}, "starts_relaxed": {"by the learned potential": 54, "by DFT, until clearly higher": 8}, "in_PBE0-D3(BJ)": {"bonds_to_the_centre": [{"ligand": "Br", "count": 4, "distances_Å": {"Mo–Br": 2.377}, "bond_order": 1.05, "relaxed_force_constant_N_per_m": 222, "ligand's_intrinsic_charge_e": -0.22}, {"ligand": "Br", "count": 2, "distances_Å": {"Mo–Br": 2.408}, "bond_order": 0.97, "relaxed_force_constant_N_per_m": 197, "ligand's_intrinsic_charge_e": -0.29}, {"ligand": "Br", "count": 2, "binds": "bridging", "distances_Å": {"Mo–Br": [2.457, 2.755]}, "sum_of_those_bonds'_orders": 1.08, "ligand's_intrinsic_charge_e": -0.2}], "angles_degrees": {"Br–Mo–Br": [81, 86, 92, 98, 116, 120, 121, 173]}, "distance_between_the_centres_Å": 3.955, "bond_order_between_the_centres": 0.02, "centre's_charge_e": {"intrinsic": 0.92, "Bader": 1.61}, "centre's_intrinsic_spin_population": 1.83, "dipole_moment_D": 0.12, "highest_filled_level_eV": -7.29, "orbital_gap_eV": 3.13, "zero_point_energy_kJ_per_mol": 20.9, "entropy_at_298_K_J_per_mol_K": 640, "strongest_harmonic_infrared_bands_[cm⁻¹,km/mol]": [[140, 12], [226, 12], [274, 170], [316, 70], [328, 92]], "atoms_Å": "Mo 0.000 0.000 0.000; Br -2.268 0.678 -0.218; Br 0.160 0.181 2.396; Br 0.615 -2.379 0.043; Br 1.639 1.630 -0.551; Mo 0.689 -2.832 -2.673; Br 3.005 -3.268 -2.369; Br 0.650 -2.976 -5.077; Br -0.119 -0.512 -2.706; Br -0.787 -4.640 -2.224"}}, {"species": "MoBr4", "name": "molybdenum tetrabromide", "formula": "Br4Mo", "spin": "triplet", "⟨S²⟩_in_ωB97M-V": 2.015, "spins_tried": ["singlet", "triplet"], "electronic_energies_of_other_low_spins_over_this_one_kJ_per_mol": {"broken-symmetry singlet (a mixture of spins, with ⟨S²⟩ = 1.00 in ωB97M-V)": {"ωB97M-V": 30.6, "PBE0-D3(BJ)": 33.8, "r²SCAN-D4": 39.0, "ωB97M(2)": 29.9}}, "starts_relaxed": {"by the learned potential": 22, "by DFT, until clearly higher": 10}, "in_PBE0-D3(BJ)": {"bonds_to_the_centre": [{"ligand": "Br", "count": 4, "distances_Å": {"Mo–Br": 2.37}, "bond_order": 1.05, "relaxed_force_constant_N_per_m": 237, "ligand's_intrinsic_charge_e": -0.24}], "angles_degrees": {"Br–Mo–Br": [109, 110]}, "centre's_charge_e": {"intrinsic": 0.96, "Bader": 1.61}, "centre's_intrinsic_spin_population": 1.75, "dipole_moment_D": 0.0, "highest_filled_level_eV": -7.07, "orbital_gap_eV": 3.52, "zero_point_energy_kJ_per_mol": 9.1, "entropy_at_298_K_J_per_mol_K": 406, "strongest_harmonic_infrared_bands_[cm⁻¹,km/mol]": [[323, 175]], "atoms_Å": "Mo 0.000 0.000 0.000; Br -0.160 1.932 -1.363; Br -1.254 0.328 1.984; Br 2.271 -0.388 0.557; Br -0.852 -1.872 -1.177"}}], "notes_on_the_results": {"doubts": ["In ωB97M-V the broken-symmetry singlet (a mixture of spins, with ⟨S²⟩ = 2.04 in ωB97M-V) of [MoBr4]2 is only 2 kJ/mol higher, which is too little to be sure of its spin."], "remarks": ["The dimer is bridged by 2 Br."]}, "run_times": ["search over shapes, conformers and spins, with the learned potential OrbMol-v2, 2 runs (5 to 10 atoms): 19 to 85 s each on 4 vCPUs (AMD EPYC).", "PBE0-D3(BJ) relaxations and vibrations, in the DFT code (10 atoms): 5,699 s on 32 vCPUs (AMD EPYC).", "single points in four functionals, with PBE0's charges and bond orders, in the DFT code, 2 runs (10 atoms): 609 to 1,054 s each on 16 vCPUs (AMD EPYC).", "PBE0-D3(BJ) relaxations and vibrations, in the DFT code (5 atoms): 3,394 s on 8 vCPUs (AMD EPYC).", "single points in four functionals, with PBE0's charges and bond orders, in the DFT code, 2 runs (5 atoms): 172 to 275 s each on 8 vCPUs (AMD EPYC).", "PBE0 single points without and with spin–orbit coupling, in the DFT code (10 atoms): 414 s on 8 vCPUs (AMD EPYC).", "PBE0 single points without and with spin–orbit coupling, in the DFT code (5 atoms): 238 s on 4 vCPUs (AMD EPYC)."]}